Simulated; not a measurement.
{"formula": "Ba5Ta2O9Cl2", "space_group": "P6_3/mmc", "property": "large polarons", "method": {"name": "r²SCAN, by Fröhlich's model and Feynman's solution of it, from the band masses, the Born charges and the vibrations at Γ", "program": "dft", "known_error": "In our tests on six simple semiconductors and halides, the electrons' coupling lay within 20% of the value that follows from measurements in five (listed by Devreese, arXiv:cond-mat/0004497) and was half of it in CuCl (whose measured phonon we took from memory), and holes, edges of d or f bands and compounds of Pb, Bi or Po weren't tested."}, "notes": ["Spin–orbit coupling is left out. Where an edge is made of the levels of Ta, other than s levels, it can change that carrier's mass severalfold, and the other values change with the mass.", "Masses are in electron masses, at the polar phonons' energy from each band edge, and α is the Fröhlich coupling. The model leaves out short-range forces, which can trap a carrier whatever its α.", "The remaining notes are on the crystal's structure and ground state.", "In a wide-gap oxide of Ti, V, Nb, Ta, Mo or W, the gap in r²SCAN is typically 0 to 15% below the measured edge of absorption, by our tests."], "caution": "Some of these results are doubtful; see the notes after them.", "values": {"electron_frohlich_coupling": null, "electron_polaron_binding_meV": null, "electron_polaron_mass_m_e": null, "hole_frohlich_coupling": null, "hole_polaron_binding_meV": null, "hole_polaron_mass_m_e": null, "mean_longitudinal_polar_phonon_meV": null}, "structure": {"cell": {"a": 5.966, "c": 24.959}, "sites": [["Ba", "2c", "1/3", "2/3", 0.25], ["Ba", "4f", "1/3", "2/3", 0.0822], ["Ba", "4f", "1/3", "2/3", 0.6725], ["Ta", "4e", 0, 0, 0.1898], ["O", "6h", 0.852, 0.704, 0.25], ["O", "12k", 0.1628, 0.3256, 0.1557], ["Cl", "4f", "1/3", "2/3", 0.5473]], "relaxed_in": "r²SCAN", "starting_structure": "a measured one from the Crystallography Open Database"}, "ground_state": {"method": "r²SCAN", "program": "dft", "energy_above_hull_meV_per_atom": 0, "magnetic_order": "none"}, "notes_on_the_results": {"notes": ["A vibration at Γ is imaginary, at 80i cm⁻¹, so the crystal would distort. That vibration's kinetic energy is 100% O.", "ε∞ is 3.24. What follows is for the undistorted crystal, and leaves out any vibration that stays imaginary with the long wave's own field. By the others, 1/ε∞ − 1/ε₀, as a mean over directions, is 0.242. The longitudinal polar modes that screen most lie between 19 and 90 meV. One mean stands for them only roughly. Of all this, only ε∞ counts as a value.", "Electrons, at Γ: the conductivity mass is 0.071, and α uses ⟨√m⟩² = 0.77. Summed over the polar modes, α is 4.00, and with a mean phonon of 41 meV the length √(ħ/2mω) is 10.9 Å. The polaron is bound by 176 meV, and its mass is 0.082. With the band's anisotropy, the coupling is taken to add to the polaron's mass as α = 0.77 would in a round band. By direction and band, the masses run from about 0.56 to 9.8 or more, so one mass stands for them only roughly. None of these numbers for the electrons counts as a value, since the crystal would distort, and since in some directions their band turns back short of the energy at which its mass is fitted, which can make the conductivity mass several times too light.", "Holes, at Γ: the conductivity mass is 3.3, and α uses ⟨√m⟩² = 4.2, over 2 bands. Summed over the polar modes, α is 9.21, and with a mean phonon of 41 meV the length √(ħ/2mω) is 4.7 Å. The polaron is bound by 491 meV, and its mass is 1600. With the band's anisotropy, the coupling is taken to add to the polaron's mass as α = 13.56 would in a round band. The bands' mixing, which is left out, would make the polaron heavier. By direction and band, the masses run from about 2.0 to 47 or more, so one mass stands for them only roughly. The polaron's binding and mass are unsure, since so strongly coupled a carrier may well trap itself and hop, which a large polaron's model doesn't describe. None of these numbers for the holes counts as a value, since the crystal would distort."]}, "run_times": {"this_property": ["r²SCAN DFPT Γ-point phonons, permittivity and Born charges with their ground state (36 atoms, 16 k-points, further k-points of its own for the field's response): 2.3 min on 16 vCPUs (AMD EPYC).", "r²SCAN single point with band energies (36 atoms, 16 k-points, bands at 42 k-points): 25 s on 16 vCPUs (AMD EPYC).", "Together these used 43 vCPU-minutes."]}}